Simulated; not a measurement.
{"formula": "Cu2Zn4Al", "space_group": "Cmmm", "property": "orbital make-up of the electronic states", "method": {"name": "r²SCAN, with Löwdin's projections of the states", "program": "our DFT code", "known_error": "In our tests on 61 crystals, our DFT code and VASP agreed within 0.05 eV on a centre and 1 point on a share nine times in ten, but another choice of orbitals often changes a share by 10 to 60% of itself, and typically moves a centre by 0.1 eV, or by 0.3 for an early metal's d and 0.7 for a metal's p."}, "notes": ["Our DFT code projects the states on free atoms' orbitals, made orthogonal by Löwdin's method, and our own script averages over energy, so counts and shares are approximate.", "A shell's centre is the mean energy of the middle 80% of its filled states, over all its element's atoms, and its marks are the means around their 10% and 90% points. Its count includes its share of the bonds, so a formally empty shell has one too.", "In our tests against measurement (in arXiv:1505.05245 and arXiv:2007.11150), r²SCAN put the d states of Zn and Cd 1.6 to 3.2 eV too high.", "Energies are from the Fermi level, and states are counted down to −12 eV, or −17 for Zn 3d and Al 3p. A shell may have gaps between its marks, so its centre is a mean and needn't be a level. Weight in a distant band can pull a mark far out, and the centre too.", "Densities of states are of both spins, and are converged to about 5%, except beside narrow peaks and in dips. Those at the Fermi level are averaged over about 0.1 eV, so beside a steep edge they take in its tail."], "caution": "Some of these results are doubtful; see the notes after them.", "values": {"filled_shells": {"Cu 3d": {"electrons_per_atom": 9.8, "centre_eV": -3.8, "lower_mark_eV": -4.9, "upper_mark_eV": -2.8}, "Zn 3d": {"electrons_per_atom": 10.0, "centre_eV": -8.16, "lower_mark_eV": -8.9, "upper_mark_eV": -7.5}, "Al 3p": {"electrons_per_atom": 2.9, "centre_eV": -4.32, "lower_mark_eV": -8.4, "upper_mark_eV": -1.0}}, "states_at_the_fermi_level_per_eV_per_atom": 0.2, "mean_states_per_eV_per_atom_in_ranges_from_the_fermi_level": {"−1.5 to 0 eV": 0.23, "−0.3 to 0 eV": 0.19, "0 to 0.3 eV": 0.19, "0 to 1.5 eV": 0.25}, "shares_at_the_fermi_level_percent": {"Al 3p": 18, "Cu 3d": 8, "Zn 3d": 2, "the rest": 73}, "states_at_the_fermi_level_per_eV_per_atom_of_its_element": {"Cu 3d": 0.055, "Zn 3d": 0.006, "Al 3p": 0.24}}, "structure": {"cell": {"a": 4.122, "b": 16.831, "c": 2.707}, "sites": [["Cu", "4i", 0, 0.0699, 0], ["Zn", "4i", 0, 0.3469, 0], ["Zn", "4j", 0, 0.2017, 0.5], ["Al", "2c", 0.5, 0, 0.5]], "relaxed_in": "r²SCAN", "starting_structure": "a calculated one from the Alexandria database"}, "ground_state": {"method": "r²SCAN", "program": "our DFT code", "energy_above_hull_meV_per_atom": 69, "magnetic_order": "none"}, "notes_on_the_results": {"notes": ["Within 1.5 eV of the Fermi level the density of states, per eV and atom and averaged over about 0.1 eV, is highest (0.32) at the lower end of that range. Within 1.5 eV of the Fermi level it is lowest (0.18) at −0.05 eV.", "The rest of the states lies in shells that aren't named, such as most elements' outer s, or in no orbital, as between the atoms. At the Fermi level it is so large that the named shells are a poor description. Most metals' empty p shells aren't projected on, so their neighbours' counts and shares take in part of that weight."]}, "run_times": {"this_property": ["Our DFT code, r²SCAN single point with density of states (7 atoms, 1,053 k-points, 6,144-point k-mesh for the density of states): 64 s on 16 vCPUs (Intel Xeon)."]}}